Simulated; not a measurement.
{"title": "Selective deposition: a molecule's loss from a full layer of SiMe₂(tBu)(NMe₂) [(tert-butyl)(dimethylamino)dimethylsilane] on bare W(110), by heat", "notation": "A star marks what is bound to the surface. Where an atom or a bond is called the face's, it may be the layer's.", "scope": "Only a few sorts of loss were searched, and “the by-product” is whatever leaves the layer. The molecule's going back as it came isn't among them. What a scission leaves on the metal wasn't followed further.", "series": [{"series": "Selective deposition: a molecule's loss from a layer of SiMe₂(tBu)(NMe₂) [(tert-butyl)(dimethylamino)dimethylsilane] on each surface, by heat", "what_changes": "the surface"}, {"series": "Selective deposition: a molecule's loss from a layer of each inhibitor on bare W(110), by heat", "what_changes": "the inhibitor"}], "method": {"slab": "The slab was cut from the bulk crystal, with 4 atomic layers. The lowest 2 are held at the bulk's places. Its pattern was then repeated in a wider cell. It carries a layer of SiC₈H₂₀N from SiMe₂(tBu)(NMe₂), held by C–W and N–W bonds (SiMe₂(tBu)(NMe₂) → SiC₈H₂₀N* + ½ H₂), with 3 in the cell, or 2.0 per nm². Learned potentials proposed that packing, and it's full by our own criterion. For each sort of loss up to three molecules were tried, from the half that the potential finds better held (or the nearest pairs, for a disulfide), and the easiest is given. A weaker one may go sooner, and the last ones later. For this record DFT relaxed all but the 42 held atoms of the slab's 174 (W₈₄Si₃C₂₄H₆₀N₃), in a periodic cell of 12.94 by 12.94 Å at 118° (1.48 nm²) that is 30 Å high.", "dft": "Plane-wave PAW DFT, with a cutoff of 510 eV (around which the plane waves fade out), a 2×2 mesh of k-points shifted from Γ by 0.5 and 0.5 of a step, Gaussian smearing of 0.2 eV and a dipole correction. Structures were converged on r²SCAN+rVV10's own forces, to 0.03 eV/Å unless a doubt says otherwise, by our optimiser, in which a learned potential only chooses the next point. Each energy is then a single point with a search for lower electronic states, magnetic ones included. The values in optB88-vdW, rev-vdW-DF2 and RPBE are such single points on r²SCAN+rVV10's structures, and not those methods' own minima or saddles. RPBE has no dispersion term, so can put a state that dispersion binds, as it does a large adsorbed molecule, far too high.", "search_for_reactions": "The sorts of reaction were chosen by rule, from the molecule's groups and the face's sites. Each was searched with the potential PET-MAD (PET-MAD-S 1.6, learned from r²SCAN without spin), with D3(BJ) added, from many conformers at a few sites of each kind, by climbing from half-made bonds and by driving them. DFT followed the likeliest paths of the likeliest sorts, going by their tops and by how firmly their products are held. A product is its own path's, and a lower one may lie at another site. A saddle has a negative curvature in DFT, and was followed down on both sides. No barrier was searched for between the layer and a path's own start. A lower path, or another reaction altogether, may exist.", "warnings": "The optimiser's points go through the program's interface for dynamics, which can warn of a trajectory's energy whenever the search jumps to an unrelated structure. A real change of electronic state at a given structure shows against its single point, and is then listed as a doubt.", "states": "All of these are r²SCAN+rVV10's, unless a key names another method. An atom's number is its place in the cell, and a bonded neighbour is any atom within about 1.3 times the sum of the covalent radii, which at a saddle can be a mere contact. Energies count from the surface before the step, with any arriving gas far away. An imaginary wavenumber is from DFT's curvature along a direction that the optimiser's model gave, so its size is a lower limit. The dipole is the whole cell's, and is positive where its positive end is on top. Lists of vibrations hold the other atoms still, and so can give a smaller imaginary one. Positions are those of the molecule and the atoms that hold it, with the vacuum along +z."}, "known_errors": ["This method's transition states missed our check against measurements: r²SCAN+rVV10 put 18 of 19, mostly of small molecules on silicon and metals, lower against the gas than experiments do, and was off by 0.38 eV on average (76% of their mean size, or 3.7 decades in a rate at 250 °C), and rev-vdW-DF2 by 0.30 eV (59%). A second check judged r²SCAN+rVV10's mean errors by pass marks that we fixed beforehand. Its measurements are mostly of small molecules, and its desorptions mostly of weakly bound ones, near 200 K. The 55 free-energy barriers to desorption from metals were 22% off, mostly too high, which passes, but is no better than guessing one value for all (rev-vdW-DF2 was 30% off, mostly too low, and misses). Without Au and Ag r²SCAN+rVV10's error is 32%, which would miss. The 31 on bare oxides and graphite were 18% off, which passes (rev-vdW-DF2 was 29% off, and misses). The 20 prefactors of desorption were 1.5 decades off, mostly too high, which only just passes, but is no better than guessing one value for all. The 16 free-energy barriers to a first reaction on metals were 26% off, mostly too low, which misses (rev-vdW-DF2 was 26% off, mostly too low, and misses). The 14 free-energy barriers to a layer's decomposition on metals were 51% off, mostly too high, which misses, and is no better than guessing one value for all (rev-vdW-DF2 was 50% off, and misses). The worst was four times too high, in a perfect layer that left its fragments no free site, and 3 more layers gave no value. The 10 chances that a precursor reacts at a collision were 4.2 decades off, too high in 8, which misses, and is no better than guessing one value for all (rev-vdW-DF2 was 4.0 decades off, too high in 8, and misses). About half of those references are our estimates from the dose that saturates a face, whereas the calculation is for its best site. The 12 chances that H₂ or CH₄ reacts at a collision with a metal were 1.6 decades off, too high in 12, which passes (rev-vdW-DF2 was 1.0 decades off, too high in 10, and passes). The 43 full layers' densities were 27% off, which misses. On metals the outcome was right for 42 of 43 molecules that react on heating, and 18 of 27 that leave whole, which misses. Another 5 of its slowest cases hadn't ended. No rate was checked for a precursor of Mo, Ru or Hf, on a native oxide, or for any precursor on a layer.", "Outside the rates, energies are electronic ones, extrapolated to no smearing, with no zero-point, thermal or entropy terms and no spin–orbit coupling. They hold for this slab and coverage, and the slab's size wasn't varied for this case.", "The layer is one small, perfect patch, and its neighbours' rearranging adds noise to every energy. A molecule beside a gap, a step or an earlier loss may go much sooner. One that has made further bonds to the face or to its neighbours, which this layer leaves out, may go much later.", "These are calculated steps on ideal slabs, and no forecast of whether or where a film grows, even where the methods agree. A rule that we built on such steps called 22 of 50 published cases of selective deposition rightly (44%), where always saying “no selectivity” gets 25."], "doubts": ["Only the scission of one of each molecule's Si–C bonds was searched. Its other bonds may part far sooner.", "Some of these results are doubtful; see the notes after them."], "reactions": [{"sort": "Si–C scission", "equation": "C₈H₂₀NSi* → CH₂* + C₇H₁₈NSi*", "reacting_bonds": {"where_the_path's_search_began": "with the Si brought to a W atom bonded to one C and ten W, for the first molecule that was tried", "bonds_to_break": ["Si115–C116"], "pairs_that_the_search_drew_together": ["Si115–W84"], "bonds_free_to_break_or_stay": ["N137–W67"]}, "outcome": "One saddle was found on the path.", "values": [{"quantity": "energy of the highest saddle, from the surface before it", "eV": {"r²SCAN+rVV10": 0.39, "optB88-vdW": 0.61, "rev-vdW-DF2": 0.45, "RPBE": 0.8}, "agreement": "The slab's 3 methods with dispersion agree on the sign, and span 0.22 eV, or 56% of r²SCAN+rVV10's value. RPBE, without dispersion, has the same sign as r²SCAN+rVV10."}, {"quantity": "reaction energy with all the products on the surface, from the surface before it", "eV": {"r²SCAN+rVV10": -0.14, "optB88-vdW": 0.27, "rev-vdW-DF2": 0.06, "RPBE": 0.48}, "agreement": "The slab's 3 methods with dispersion disagree on the sign, and span 0.41 eV, or 293% of r²SCAN+rVV10's value. RPBE, without dispersion, has the opposite sign to r²SCAN+rVV10."}], "states": [{"state": "the path's start", "is": "a minimum", "energy_eV": 0.0, "lengths_Å": {"Si115–C116": 1.87, "Si115–W84": 3.38, "N137–W67": 2.41}}, {"state": "the saddle", "is": "a saddle", "energy_eV": 0.39, "lengths_Å": {"Si115–C116": 2.17, "Si115–W84": 2.8, "N137–W67": 2.3}, "imaginary_wavenumber_per_cm": 139, "bonded_neighbours_Å": {"W67": "N137 2.30, 10 W at 2.75 to 3.18", "W84": "C116 2.14, 10 W at 2.66 to 3.24, Si115 2.80", "Si115": "N137 1.86, C119 1.90, C124 1.99, C116 2.17, W84 2.80", "C116": "H117 1.10, H118 1.15, W84 2.14, W83 2.33, W80 2.50, Si115 2.17", "N137": "C138 1.48, C136 1.49, Si115 1.86, W67 2.30"}, "bader_charges_e": {"W67": 0.25, "W84": 0.2, "Si115": 2.38, "C116": -1.04, "N137": -1.45}, "work_function_eV": 3.11, "dipole_e_Å": 1.59, "other_bonds_since_the_reactants": "W80–C116 formed"}, {"state": "the path's end", "is": "a minimum", "energy_eV": -0.14, "lengths_Å": {"Si115–C116": 3.33, "Si115–W84": 2.69, "N137–W67": 2.27}, "bonded_neighbours_Å": {"W67": "N137 2.27, 10 W at 2.70 to 3.17", "W84": "C116 2.49, Si115 2.69, 10 W at 2.69 to 3.26", "Si115": "N137 1.87, C119 1.91, C124 1.98, W84 2.69, W68 2.78", "C116": "H117 1.09, H118 1.23, W80 2.09, W83 2.23, W84 2.49, W79 2.62", "N137": "C136 1.47, C138 1.47, Si115 1.87, W67 2.27"}, "bader_charges_e": {"W67": 0.27, "W84": 0.21, "Si115": 1.79, "C116": -0.95, "N137": -1.45}, "work_function_eV": 3.14, "dipole_e_Å": 1.56, "other_bonds_since_the_reactants": "W68–Si115, W68–C119, W68–H122, W79–C116 and W80–C116 formed"}], "vibrations_at_its_top": {"method": "r²SCAN+rVV10, harmonic, with imaginary wavenumbers written as negative", "moving_atoms": "C2H5Si", "zero_point_energy_less_the_reactants_eV": -0.07, "wavenumbers_per_cm": [3127, 3032, 2952, 2692, 2410, 1463, 1414, 1356, 1290, 837, 803, 740, 699, 648, 628, 565, 411, 383, 328, 300, 289, 264, 205, -59]}, "positions_Å": {"the saddle": "W67 -0.76 10.91 12.73; W80 -5.97 11.48 12.67; W83 -3.31 9.79 12.61; W84 -3.44 12.57 12.68; Si115 -2.28 12.11 15.18; C116 -4.05 11.26 14.26; H117 -4.90 11.40 14.94; H118 -3.71 10.20 14.57; C119 -1.40 13.76 15.55; C124 -3.06 11.83 16.99; C136 0.39 11.40 15.62; N137 -0.88 10.90 15.03; C138 -1.07 9.55 15.61", "the path's end": "W67 -0.73 10.87 12.72; W68 -1.01 13.65 12.74; W79 -5.81 8.76 12.67; W80 -6.03 11.52 12.63; W83 -3.21 9.81 12.63; W84 -3.46 12.48 12.79; Si115 -1.89 12.23 14.96; C116 -4.70 10.71 14.02; H117 -4.88 10.93 15.07; H118 -4.34 9.55 14.19; C119 -0.93 13.83 15.37; C124 -2.83 11.99 16.68; C136 0.80 11.40 15.42; N137 -0.53 10.95 14.98; C138 -0.77 9.65 15.62"}}], "rates": {"about": "Rates are by transition-state theory, from each named method's energies on r²SCAN+rVV10's structures, with a value for each temperature. The spread is the range of the methods' logarithms. rev-vdW-DF2 and optB88-vdW are close kin, so their agreement shows little. Gases are ideal, with their translation, rigid rotation, symmetry number and spin. Calculated vibrations are r²SCAN+rVV10's harmonic ones, of the whole molecule and of the surface's light atoms that it engages. A small imaginary one counts as real, and any under 50 cm⁻¹ is raised to that. Estimated vibrations come from a rule of ours, which turns a gas's rigid motions into soft vibrations and is fitted to calculated ones, so their prefactors are only typical ones. On 919 calculated states, most of them outside that fit, it misses the free energy's thermal part by 12% on average (about 13-fold in a rate at 280 °C), and by far more with bulky ligands, so it's shifted to match a like calculated state where there is one. “At once” marks a constant over kT/h, about 10¹³ s⁻¹, where this theory fails and no spread is given. A reaction's rate is how fast an unreacted site is converted for good, if that were its only reaction. A product can fall back until its by-product leaves, or until a further step uses it up, which is assumed to take a second. Only the time that a site spends unreacted is counted, so a rate can exceed that step's. Tunnelling, other conformers and a weakly bound molecule's free gliding are left out, so the spread isn't the whole error. These are single steps on an ideal face, and not rates of growth.", "celsius": [150, 250, 350, 450], "reactions": [{"equation": "C₈H₂₀NSi* → CH₂* + C₇H₁₈NSi*", "note": "By r²SCAN+rVV10 at 150 °C its product mostly falls back, so its rate rests on the assumed further step, and would be higher if that is quicker, as when its parts move apart on the metal or one of them desorbs.", "vibrations": "calculated and estimated", "over_its_transition_state": {"log10_prefactor_per_second_at_250_C": 13.1, "arrhenius_activation_energy_eV_at_250_C": {"r²SCAN+rVV10": 0.35, "rev-vdW-DF2": 0.41, "optB88-vdW": 0.57}, "log10_rate_constant_per_second": {"r²SCAN+rVV10": [8.9, 9.7, 10.2, 10.6], "rev-vdW-DF2": [8.1, 9.1, 9.7, 10.2], "optB88-vdW": [6.2, 7.5, 8.4, 9.1], "spread": [2.7, 2.2, 1.8, 1.5]}}, "log10_reverse_rate_constant_per_second": {"r²SCAN+rVV10": [5.4, 6.9, 8.0, 8.8], "rev-vdW-DF2": [6.9, 8.2, 9.0, 9.7], "optB88-vdW": [7.6, 8.7, 9.5, 10.0], "spread": [2.2, 1.8, 1.5, 1.2]}, "log10_rate_of_first_reaching_its_product_per_site_per_second": {"r²SCAN+rVV10": [8.9, 9.7, 10.2, 10.6], "rev-vdW-DF2": [8.1, 9.1, 9.7, 10.2], "optB88-vdW": [6.2, 7.5, 8.4, 9.1], "spread": [2.7, 2.2, 1.8, 1.5]}, "log10_rate_per_site_per_second": {"r²SCAN+rVV10": [3.5, 2.8, 2.3, 1.9], "rev-vdW-DF2": [1.2, 0.9, 0.7, 0.5], "optB88-vdW": [-1.3, -1.2, -1.0, -1.0], "spread": [4.8, 4.0, 3.3, 2.9]}}]}, "notes_on_the_results": {"doubts": ["In C₈H₂₀NSi* → CH₂* + C₇H₁₈NSi* nothing was followed to the gas. Its products lie where the path ended, which may be far above their lowest places. So the molecule may decompose nearly as fast as it crosses that top."]}, "run_times": ["r²SCAN+rVV10 relaxation, with the learned potential PET-MAD choosing the steps, 2 runs (174 atoms): 518 to 520 s each on 16 vCPUs (Intel Xeon).", "r²SCAN+rVV10 single point, with a search for lower electronic states, 5 runs (174 atoms): 1,577 to 3,227 s each on 16 vCPUs (Intel Xeon).", "search for the step's paths with the learned potential PET-MAD and D3(BJ) (174 atoms): 3,025 s on 32 vCPUs (Intel Xeon).", "r²SCAN+rVV10 search for saddles and their ends in the DFT code, with the learned potential PET-MAD choosing the steps (174 atoms): 5,850 s on 16 vCPUs (Intel Xeon).", "rev-vdW-DF2 single point, with a search for lower electronic states (174 atoms): 1,601 s on 16 vCPUs (Intel Xeon).", "optB88-vdW single point, with a search for lower electronic states (174 atoms): 1,162 s on 16 vCPUs (Intel Xeon).", "RPBE single point, with a search for lower electronic states (174 atoms): 1,648 s on 16 vCPUs (Intel Xeon).", "rev-vdW-DF2 single points on 2 structures in the DFT code, with a search for lower electronic states (174 atoms): 2,106 s on 16 vCPUs (Intel Xeon).", "optB88-vdW single points on 2 structures in the DFT code, with a search for lower electronic states (174 atoms): 3,582 s on 16 vCPUs (Intel Xeon).", "RPBE single points on 2 structures in the DFT code, with a search for lower electronic states (174 atoms): 2,467 s on 16 vCPUs (Intel Xeon).", "r²SCAN+rVV10 force constants by finite differences in the DFT code, 4 runs (174 atoms): 541 to 2,498 s each on 16 vCPUs (AMD EPYC, Intel Xeon)."]}